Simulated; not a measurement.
{"formula": "Fe5Co3", "space_group": "C2/m", "property": "relaxed structure and formation energy", "method": {"name": "r²SCAN", "program": "dft", "known_error": "On magnetic metals in our tests, it missed measured formation enthalpies by 0.08 eV per atom and volumes by 2% on average. Its competing phases and elements may have used any of our builds. Put on one zero, their energies agreed within 0.13 meV per atom in nine of ten, but about one magnetic run in fifty ended in another state."}, "notes": ["A learned potential took the relaxation's first steps, and DFT finished it. No distortion of lower symmetry was looked for, except any that an order of spins or orbitals brings, so the crystal may be unstable against one.", "The hull is built from a list of measured and predicted phases of these elements, in the same method. Most of those were relaxed by a learned potential and then loosely by DFT, which in a few left the potential's cell as it was.", "In our tests the cohesive energies of 22 transition metals missed by 0.4 eV per atom on average, and a compound carries its elements' errors in proportion.", "The states at the Fermi level are averaged over about 0.1 eV.", "A label such as Fe1 counts that element's sites, in the structure's order.", "The formation energy is relative to ferromagnetic bcc Fe and ferromagnetic fcc Co (lower in r²SCAN than its usual form).", "r²SCAN puts the magnetic metals Cr, Fe and Co too low in energy beside many of their compounds, so one that has been made can seem unstable, most of all where that element is among its competing phases. In our tests, the formation energies of CoSb, Co₂P, Zr₂Co, HfCo₂, FeGe, FeSi and Cr₃Si lay about 0.1 to 0.2 eV per atom above measured ones, but those of Pt's alloys with Cr or Fe (CrPt₃, FePt, FePt₃ and Fe₃Pt) lay about as far below.", "r²SCAN can give a metal moments that are too large, or that the real one lacks, and can choose the wrong order."], "structure": {"cell": {"a": 9.038, "b": 2.83, "c": 8.047, "beta": 116.97}, "sites": [["Fe", "2a", 0, 0, 0], ["Fe", "4i", 0.2522, 0, 0.3729], ["Fe", "4i", 0.497, 0, 0.2514], ["Co", "2c", 0, 0, 0.5], ["Co", "4i", 0.2509, 0, 0.8763]], "relaxed_in": "r²SCAN", "before_relaxation": {"source": "a calculated one from the Alexandria database", "space_group": "C2/m", "cell": {"a": 9.057, "b": 2.84, "c": 8.082, "beta": 117.06}, "sites": [["Fe", "2a", 0, 0, 0], ["Fe", "4i", 0.251, 0, 0.3742], ["Fe", "4i", 0.4979, 0, 0.2499], ["Co", "2c", 0, 0, 0.5], ["Co", "4i", 0.2506, 0, 0.8744]]}}, "values": {"formation_energy_eV_per_atom": -0.154, "energy_above_hull_meV_per_atom": 27, "cohesive_energy_eV_per_atom": 4.84, "band_gap_eV": 0.0, "states_at_fermi_level_per_eV_per_atom": 0.35, "unenhanced_sommerfeld_coefficient_mJ_per_K2_per_mol_of_atoms": 0.84, "density_g_per_cm3": 8.26, "volume_Å3_per_atom": 11.46, "magnetic_order": "ferromagnetic", "kind_of_order_is_decided_in_this_method": true, "net_moment_μB_per_formula_unit": 19.45, "dimensions_of_bonding": 3, "is_polar": false, "nearest_neighbours_Å": {"Fe–Co": 2.44}, "neighbours": {"Fe1": "6 Co (4 at 2.46 and 2 at 2.86 Å) and 8 Fe (4 at 2.48 and 4 at 2.83 Å)", "Fe2": "5 Co (2 at 2.44, 2 at 2.45 and 1 at 2.89 Å) and 9 Fe at 2.50 to 2.84 Å", "Fe3": "6 Co (4 at 2.44 to 2.45 and 2 at 2.82 to 2.89 Å) and 8 Fe at 2.48 to 2.84 Å", "Co1": "10 Fe (4 at 2.44, 4 at 2.45 and 2 at 2.89 Å) and 4 Co (2 at 2.83 and 2 at 2.84 Å)", "Co2": "9 Fe (6 at 2.44 to 2.46 and 3 at 2.82 to 2.89 Å) and 5 Co (2 at 2.45, 2 at 2.83 and 1 at 2.84 Å)"}, "lowest_mixture_of_other_formulas": [{"formula": "Fe9Co7", "space_group": "Pm-3m", "share_of_atoms": 0.588, "formation_energy_eV_per_atom": -0.205, "structure_is_from": "the Materials Project"}, {"formula": "Fe5Co2", "space_group": "R-3m", "share_of_atoms": 0.412, "formation_energy_eV_per_atom": -0.146, "structure_is_from": "Alexandria"}], "energy_above_that_mixture_meV_per_atom": 27}, "notes_on_the_results": {"notes": ["Another structure of this formula, one from the Materials Project in space group Im-3m, lies 27 meV per atom below the crystal. That structure has a formation energy of −0.182 eV per atom and 11.4 Å³ per atom, and is listed with 8 atoms in its primitive cell. On its own mesh of k-points, that structure's gap is zero in r²SCAN."]}, "run_times": {"relaxation_and_ground_state": ["The learned potential PET-OMat, first guess at the structure, which DFT may not use (8 atoms): 6 s on 4 vCPUs (Intel Xeon).", "r²SCAN single point, 2 runs (8 atoms): 18 s (432 k-points, light settings) and 25 s (108 k-points, spin-polarised) on 4 vCPUs (Intel Xeon).", "r²SCAN single point, 46 runs (spin-polarised): from 8 s (8 atoms, 432 k-points, light settings) to 38 s (8 atoms, 972 k-points) on 16 vCPUs (Intel Xeon), summing to 16 min.", "r²SCAN relaxation, 7 runs (spin-polarised): from 28 s (8 atoms, 480 k-points, 6 steps) to 1.9 min (32 atoms, 120 k-points, 7 steps) on 16 vCPUs (Intel Xeon), summing to 6.7 min.", "r²SCAN single point with band energies, 2 runs (8 atoms, 972 k-points, bands at 307 k-points, spin-polarised): 38 to 40 s each on 16 vCPUs (Intel Xeon).", "Together these used 6.4 vCPU-hours."]}}